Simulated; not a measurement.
{"formula": "CmCoH6", "space_group": "R-3m", "property": "relaxed structure and formation energy", "method": {"name": "r²SCAN", "program": "dft", "known_error": "On compounds of Pa to Cm in our tests, with or without rVV10, it missed over 50 measured formation enthalpies by 0.07 to 0.08 eV per atom and 147 volumes by 2.2% on average."}, "notes": ["DFT took every step of the relaxation. No distortion of lower symmetry was looked for, except any that an order of spins or orbitals brings, so the crystal may be unstable against one.", "The values with spin–orbit coupling rest on a further run, with no atom moved and the spins started along c. All the others leave it out. With Pa to Cm we haven't tested the coupling's effect on the formation energy against measurement, and it can differ much between functionals and between programs.", "The hull is built from a list of measured and predicted phases of these elements, in the same method. Most of those were relaxed by a learned potential and then loosely by DFT, which in a few left the potential's cell as it was.", "In our tests the cohesive energies of 22 transition metals missed by 0.4 eV per atom on average, and a compound carries its elements' errors in proportion.", "In our tests the cohesive energies of Th to Cm missed by up to 1 eV per atom.", "The density takes Cm's mass number as 247.", "The formation energy leaves out zero-point energy, which matters with so much hydrogen.", "Our list of phases has no other structure of this formula, so none was compared.", "Nearly all the compounds of Cm from which the hull is built are copies of like elements' compounds, so a missing competing phase is likelier than usual.", "Curium has no stable isotope, so this crystal is radioactive.", "The gap in r²SCAN is typically 20 to 30% too narrow, by our tests.", "With spin–orbit coupling a gap in r²SCAN is usually too narrow, so it needn't be nearer the real one than the gap without.", "r²SCAN can choose the wrong magnetic order, or give one to a crystal that really has none."], "caution": "Some of these results are doubtful; see the notes after them.", "values": {"formation_energy_eV_per_atom": -0.377, "energy_above_hull_meV_per_atom": 0, "cohesive_energy_eV_per_atom": 3.19, "band_gap_eV": 1.18, "gap_is_direct": false, "least_direct_gap_eV": 2.06, "density_g_per_cm3": 8.38, "volume_Å3_per_atom": 7.73, "magnetic_order": "ferromagnetic", "kind_of_order_is_decided_in_this_method": false, "net_moment_μB_per_formula_unit": 7.0, "formation_energy_with_spin_orbit_eV_per_atom": -0.369, "band_gap_with_spin_orbit_eV": 1.02, "dimensions_of_bonding": 3, "is_polar": false, "nearest_neighbours_Å": {"Co–H": 1.51, "Cm–H": 2.42}, "neighbours": {"Cm": "12 H at 2.42 Å", "Co": "6 H at 1.51 Å [CoH₆ octahedron]", "H": "1 Co at 1.51 Å and 2 Cm at 2.42 Å"}, "shortest_distances_of_other_pairs_Å": {"Cm–Co": 3.14}, "lowest_mixture_of_other_formulas": [{"formula": "CmCoH4", "space_group": "Cmcm", "share_of_atoms": 0.75, "formation_energy_eV_per_atom": -0.472, "structure_is_by_analogy": true}, {"formula": "H2", "share_of_atoms": 0.25}], "energy_above_that_mixture_meV_per_atom": -23}, "structure": {"cell": {"a": 4.378, "c": 11.18}, "sites": [["Cm", "3a", 0, 0, 0], ["Co", "3b", 0, 0, 0.5], ["H", "18h", 0.1671, 0.8329, 0.241]], "relaxed_in": "r²SCAN", "before_relaxation": {"source": "a guess, made by putting other elements into another crystal's structure, with its cell estimated from like compounds, by learned potentials and a fit to DFT's volumes", "space_group": "R-3m", "cell": {"a": 4.372, "c": 11.018}, "sites": [["Cm", "3a", 0, 0, 0], ["Co", "3b", 0, 0, 0.5], ["H", "18h", 0.1635, 0.8365, 0.2408]]}}, "notes_on_the_results": {"notes": ["Another state ties with parallel spins, which are shown by convention.", "The lowest orders that were compared lie within 1 meV per magnetic atom of each other, so in this method the crystal would order only below about 10 K, if at all, unless other pairs of spins couple more strongly.", "Through its 12 H, Cm shares edges with 6 Cm and 6 Co. Through its 6 H, Co shares edges with 6 Cm.", "The formation energy is relative to antiferromagnetic distorted double hcp Cm, ferromagnetic fcc Co (lower in r²SCAN than its usual form) and H₂ molecules.", "The relaxed crystal is itself among the listed phases, one built by analogy with a form of SmCoH₆.", "The magnetic order is undecided, since the lowest states are too close to rank with confidence.", "The gap depends on the order: in r²SCAN and on the same k-points, another state, with opposed spins and no net moment, has a gap that is 0.67 eV wider.", "The band gap is indirect, from Γ to the zone-boundary point k = (0, 0.5, 1). Both edges of the gap belong to the majority spin. The least direct gap within one spin lies at a point near k = (0, 0.34, 0.65). Here k is in the reciprocal axes of the conventional cell."]}, "run_times": {"relaxation_and_ground_state": ["r²SCAN single point, 8 runs (spin-polarised): from 8 s (8 atoms, 162 k-points, light settings) to 42 s (16 atoms, 100 k-points, light settings) on 4 vCPUs (Intel Xeon), summing to 2.7 min.", "r²SCAN single point (16 atoms, 350 k-points, spin-polarised): 20 s on 16 vCPUs (Intel Xeon).", "r²SCAN relaxation (8 atoms, 162 k-points, spin-polarised, 6 steps): 47 s on 4 vCPUs (Intel Xeon).", "r²SCAN single point with band energies, 4 runs (8 atoms, spin-polarised): from 17 s (98 k-points, bands at 17 k-points) to 51 s (700 k-points, bands at 112 k-points) on 4 vCPUs (Intel Xeon), summing to 2.5 min.", "r²SCAN+SOC single point with band energies (8 atoms, 98 k-points, bands at 17 k-points): 43 s on 4 vCPUs (Intel Xeon).", "r²SCAN+SOC single point with band energies (8 atoms, 98 k-points, with a search for the band edges over many further k-points): 33 s on 16 vCPUs (Intel Xeon).", "Together these used 41 vCPU-minutes."]}}